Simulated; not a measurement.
{"fragment": "MoOBr", "formula": "MoOBr", "face": "tetragonal MoSi₂(112)", "about": "Part of a network of reactions for the thermal atomic layer deposition of MoSi2 on itself. The slab was cut from the crystal at rev-vdW-DF2's lattice (a = 3.215, c = 7.867 Å), and is 8.3 Å thick, with its lowest 57% of atoms held and Si outermost. In rev-vdW-DF2 it had the lowest surface energy of 19 endings of 9 low-index faces that aren't polar, each in its smallest cell, at chemical potentials midway between those of the film's equilibria with its two neighbouring solids. In rev-vdW-DF2's tests of this slab with Cl, CO and an adatom, a finer k-mesh than the energies' moved an energy of adsorption by up to 0.02 eV (1.8%), a wider cell (where the site was the same) by 0.03 eV (2.3%), and more held layers by 0.09 eV (7.4%), where the percentages are of those energies' mean size. Its outer atoms shift off their symmetric places, in patterns that lie within 0.02 eV a cell of one another. The film is taken to be this form of the crystal, though it may grow in another, or be amorphous.", "method": "Plane-wave PAW DFT. rev-vdW-DF2 made the structures and vibrations, from starts that learned potentials proposed, and r²SCAN+rVV10, optB88-vdW and RPBE are single points on those structures. optB88-vdW is close kin to rev-vdW-DF2, so their agreement shows little, and RPBE has no dispersion, so it binds large fragments too weakly. A star marks what is adsorbed. Each fragment is alone in its cell on a clean face, where a film that grows is crowded and rough. Energies are electronic, with no zero-point energy unless they say so. The slab is Mo24Si60, with its lowest 48 atoms held, in a cell of 1.24 nm² by 25 Å, with a dipole correction. Its k-mesh is 2×2 shifted for structures and 3×3 for energies, which are extrapolated from a Gaussian smearing of 0.2 eV. Each energy had a search for lower electronic states. rev-vdW-DF2's also tested for a magnet, and the other methods have spin only where it found one. Free molecules and solids were relaxed in rev-vdW-DF2 too, in cells and meshes of their own, and each method has one cutoff for them and the slab. Atoms count as bonded within 1.22 times the sum of their covalent radii plus 0.1 Å, and hollows of different stacking aren't told apart. Wavenumbers are with the slab held still, so by the reduced mass the stretch of a bond to one of its atoms is too low, by up to about half where that atom is much the lighter.", "search": "The learned potential PET-MAD relaxed 112 starts, which were made by docking it at random sites. It then tried 64 changes to the lowest. Another learned potential relaxed 144 more starts. DFT relaxed 5 of the proposed structures.", "known_errors": ["Against 9 binding energies of H, O and small molecules on Ru, Rh and Ir, derived from measurements, the mean absolute error was 0.33 eV (29% of the mean size) in rev-vdW-DF2, 0.49 (43%) in r²SCAN+rVV10, 0.33 (29%) in optB88-vdW and 0.29 (25%) in RPBE. In rev-vdW-DF2, all of them were too strong. RPBE's error is mostly that of NH₃ and two alkanes, which it binds too weakly or not at all. In rev-vdW-DF2, 7 differences between them of over 0.2 eV (0.61 on average) were 25% off, and 100% had the right sign. So rev-vdW-DF2 missed our pass mark (0.2 eV and 25%, with differences under 50% off and 85% right in sign). Trends between faces are barely tested. No measured case had a halogen, a precursor or a large ligand, or was on Mo or a compound.", "In all 26 whole reactions that were checked against tabulated enthalpies (of metal halides, carbonyls and RuO₄), all four methods put the way from the gaseous precursor to the film too far uphill, by a mean 1.6 to 1.9 eV a molecule (47% to 57% of the mean size). Their spread doesn't show this error, and how it's shared among the steps is unknown.", "A random 75 early fragments were searched again, about three times as hard and from another seed. In rev-vdW-DF2 that found a state over 0.1 eV lower (3% of a mean formation energy) in 6 of them, by at most 0.8 eV. The larger ones among them had had about 50 to 65 starts on PET-MAD, where later ones have 112."], "first_starts_that_became_something_else_on_PET-MAD": {"MoO* + Br*": 18, "MoBr* + O*": 1}, "adsorption_energy_eV": {"reaction": "MoOBr(g) → MoOBr*", "unpaired_electrons_in_the_gas": 3, "rev-vdW-DF2": -5.78, "r²SCAN+rVV10": -5.83, "optB88-vdW": -5.66, "RPBE": -4.61, "range": "1.22 eV, 22% of their mean size (0.17 eV without RPBE)", "signs": "agree"}, "formation_energy_eV": {"reaction": "Mo(solid) + HBr(g) + H2O(g) → MoOBr* + 1.5 H2(g)", "rev-vdW-DF2": -2.39, "r²SCAN+rVV10": -2.64, "optB88-vdW": -2.56, "RPBE": -1.93, "range": "0.71 eV, 30% of their mean size (0.25 eV without RPBE)", "signs": "agree"}, "desorption": {"about": "Whole, by detailed balance with an ideal gas, assuming that every collision sticks with no barrier, on 15 sites a nm². It may react sooner. The adsorbate's atoms vibrate harmonically on a rigid slab, with imaginary modes and those under 50 cm⁻¹ raised to that, which understates the entropy of what is loosely bound.", "°C": [200, 300, 400], "rev-vdW-DF2_zero_point_change_on_adsorbing_eV": 0.05, "free_energy_of_adsorption_at_10_Pa_eV": {"rev-vdW-DF2": [-4.28, -3.99, -3.69], "r²SCAN+rVV10": [-4.34, -4.04, -3.74], "optB88-vdW": [-4.17, -3.87, -3.58], "RPBE": [-3.11, -2.81, -2.52]}, "log10_rate_constant_per_s": {"rev-vdW-DF2": [-41.9, -31.3, -23.9], "r²SCAN+rVV10": [-42.4, -31.8, -24.3], "optB88-vdW": [-40.6, -30.3, -23.1], "RPBE": [-29.4, -21.0, -15.2], "range": [13.0, 10.8, 9.1], "range_without_RPBE": [1.8, 1.5, 1.2]}}, "in_rev-vdW-DF2": {"bonded": "Mo to 2 Mo and 5 Si; O to 1 Si", "bonds_to_the_slab_Å": {"Mo1–Si(s)": [2.51, 2.56, 2.59, 2.66, 2.84], "Mo1–Mo(s)": [3.19, 3.33], "O3–Si(s)": [1.67]}, "own_bonds_Å": {"Mo1–Br2": 2.46, "Mo1–O3": 1.96}, "bader_charge_e": -0.93, "bader_charges_e": {"Mo1": 0.85, "Br2": -0.45, "O3": -1.33}, "work_function_eV": {"clean": 4.58, "with_it": 4.99}, "d_band_centre_of_the_bonded_atoms_when_clean_eV": -0.28, "largest_move_of_a_slab_atom_Å": 0.16, "wavenumbers_cm-1": "39 43 107 170 176 224 262 506 609", "poses_and_their_eV_above_it_on_the_structures_mesh": [["Mo to 2 Mo and 5 Si; O to 1 Si", 0.0], ["Mo to 2 Mo and 5 Si; Br to 1 Si; O to 1 Si", 0.23]], "structure_Å": "Mo1 0.00 0.00 0.85; Br2 -0.06 1.52 2.79; O3 0.63 -1.74 1.49; Si(s) -0.06 0.05 -1.74; Mo(s) 2.37 -0.72 -1.17; Mo(s) -0.84 2.50 -1.18; Si(s) 1.53 1.60 -0.33; Si(s) -1.66 -1.60 -0.48; Si(s) 1.03 -2.53 0.07; Si(s) -2.28 0.81 0.04"}, "run_times": ["a search for a fragment's poses with the learned potential PET-MAD (87 atoms): 553 s on 16 vCPUs (AMD EPYC).", "relaxations with a learned potential, and not DFT (87 atoms): 7 s on one shared H100.", "rev-vdW-DF2 relaxation of a slab, 6 runs (84 to 87 atoms): 23 to 215 s each on 16 vCPUs (AMD EPYC).", "rev-vdW-DF2 single point on a slab, with a search for lower electronic states, 3 runs (84 to 87 atoms): 16 to 283 s each on 16 vCPUs (AMD EPYC).", "r²SCAN+rVV10 single point on a slab, with a search for lower electronic states, 2 runs (84 to 87 atoms): 92 to 174 s each on 16 vCPUs (AMD EPYC).", "optB88-vdW single point on a slab, with a search for lower electronic states, 2 runs (84 to 87 atoms): 29 to 65 s each on 16 vCPUs (AMD EPYC).", "RPBE single point on a slab, with a search for lower electronic states, 2 runs (84 to 87 atoms): 39 to 41 s each on 16 vCPUs (AMD EPYC).", "rev-vdW-DF2 force constants of an adsorbate by finite differences in the DFT code (87 atoms): 281 s on 16 vCPUs (AMD EPYC)."]}